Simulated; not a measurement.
{"formula": "LiCaMnH8", "space_group": "I-4", "property": "relaxed structure and formation energy", "method": {"name": "r²SCAN", "program": "dft", "known_error": "On compounds other than oxides and halides in our tests, it missed measured formation enthalpies by 0.06 eV per atom and volumes by 1.6% on average. Its competing phases and elements may have used any of our builds. Put on one zero, their energies agreed within 0.13 meV per atom in nine of ten, but about one magnetic run in fifty ended in another state."}, "notes": ["A learned potential took the relaxation's first steps, and DFT finished it. No distortion of lower symmetry was looked for, except any that an order of spins or orbitals brings, so the crystal may be unstable against one.", "The hull is built from a list of measured and predicted phases of these elements, in the same method. Most of those were relaxed by a learned potential and then loosely by DFT, which in a few left the potential's cell as it was.", "In our tests the cohesive energies of 22 transition metals missed by 0.4 eV per atom on average, and a compound carries its elements' errors in proportion.", "The formation energy leaves out zero-point energy, which matters with so much hydrogen.", "A label such as H1 counts that element's sites, in the structure's order.", "Our list of phases has no other structure of this formula, so none was compared.", "The gap in r²SCAN is typically 20 to 30% too narrow, by our tests."], "structure": {"cell": {"a": 5.135, "c": 6.954}, "sites": [["Li", "2a", 0, 0, 0], ["Ca", "2b", 0, 0, 0.5], ["Mn", "2c", 0, 0.5, 0.25], ["H", "8g", 0.0976, 0.3697, 0.0659], ["H", "8g", 0.2031, 0.7238, 0.2034]], "relaxed_in": "r²SCAN", "before_relaxation": {"source": "a calculated one, made by putting other elements into a structure from the Materials Project or the Crystallography Open Database and relaxing it with the learned potential PET-OMat", "space_group": "I-4", "cell": {"a": 5.182, "c": 7.108}, "sites": [["Li", "2a", 0, 0, 0], ["Ca", "2b", 0, 0, 0.5], ["Mn", "2c", 0, 0.5, 0.25], ["H", "8g", 0.0981, 0.3683, 0.0676], ["H", "8g", 0.2073, 0.7181, 0.2013]]}}, "values": {"formation_energy_eV_per_atom": -0.286, "energy_above_hull_meV_per_atom": 20, "cohesive_energy_eV_per_atom": 2.61, "band_gap_eV": 1.99, "gap_is_direct": false, "least_direct_gap_eV": 2.36, "density_g_per_cm3": 1.99, "volume_Å3_per_atom": 8.33, "magnetic_order": "none", "dimensions_of_bonding": 3, "is_polar": false, "nearest_neighbours_Å": {"Mn–H": 1.53, "Li–H": 2.02, "Ca–H": 2.22}, "neighbours": {"Li": "8 H (4 at 2.02 and 4 at 2.26 Å)", "Ca": "12 H (4 at 2.22, 4 at 2.38 and 4 at 2.71 Å)", "Mn": "8 H (4 at 1.53 and 4 at 1.59 Å)", "H1": "1 Mn at 1.53 Å, 1 Li at 2.02 Å and 1 Ca at 2.22 Å", "H2": "1 Mn at 1.59 Å, 1 Li at 2.26 Å and 2 Ca at 2.38 and 2.71 Å"}, "shortest_distances_of_other_pairs_Å": {"Li–Mn": 3.1, "Ca–Mn": 3.1, "Li–Ca": 3.48}, "lowest_mixture_of_other_formulas": [{"formula": "Ca2MnH6", "space_group": "Fm-3m", "share_of_atoms": 0.409, "formation_energy_eV_per_atom": -0.52, "structure_is_by_analogy": true}, {"formula": "H2", "share_of_atoms": 0.273}, {"formula": "LiMnH3", "space_group": "Pmmn", "share_of_atoms": 0.227, "formation_energy_eV_per_atom": -0.224, "structure_is_from": "Alexandria"}, {"formula": "LiH", "space_group": "Fm-3m", "share_of_atoms": 0.091, "formation_energy_eV_per_atom": -0.468, "structure_is_from": "the Materials Project"}], "energy_above_that_mixture_meV_per_atom": 20}, "notes_on_the_results": {"notes": ["Through its 8 H, Li shares edges with 6 Ca and 4 Mn. Through its 12 H, Ca shares faces with 4 Mn, edges with 6 Li, and corners with 8 Ca. Through its 8 H, Mn shares faces with 4 Ca, and edges with 4 Li.", "The formation energy is relative to bcc Li, fcc Ca, antiferromagnetic δ-Mn (lower in r²SCAN than its usual form) and H₂ molecules.", "No moments survive from a start with parallel spins.", "The band gap is indirect, from the zone-boundary point k = (0.5, 0.5, 0.5) to the zone-boundary point k = (0, 0, 1). The least direct gap lies at the zone-boundary point k = (0.5, 0.5, 0). Here k is in the reciprocal axes of the conventional cell."]}, "run_times": {"relaxation_and_ground_state": ["r²SCAN single point, 2 runs (11 atoms): 8 s (5×5×5 k-mesh, spin-polarised) and 14 s (432 k-points) on 4 vCPUs (Intel Xeon).", "r²SCAN relaxation (11 atoms, 5×5×5 k-mesh, 6 steps): 11 s on 4 vCPUs (Intel Xeon).", "r²SCAN single point with band energies, 2 runs (11 atoms, 5×5×5 k-mesh): 4 s (bands at 12 k-points) and 14 s (bands at 79 k-points) on 4 vCPUs.", "Together these used 3.4 vCPU-minutes."]}}